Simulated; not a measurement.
{"formula": "C32H28Cu2N4O12", "space_group": "P-1", "property": "electric field gradients and quadrupole couplings", "method": {"name": "r²SCAN+rVV10", "program": "dft", "known_error": "In our tests on 74 crystals, none a known magnet or with a U, 83 quadrupole couplings lay typically 10% from the measured ones, but small ones can be far off, and in four salts with nearly degenerate d orbitals Fe's Mössbauer splittings were mostly 1.6 to 3 times too large."}, "notes": ["The gradients are for atoms at rest. Vzz is the tensor's principal value of largest size. A coupling is the size of eQVzz/h, for the isotope's tabulated quadrupole moment Q (Stone, IAEA, INDC(NDS)-0833, 2021). A site's number counts its element's sites in the structure's order.", "The gradients are those of the magnetic state, whose order, uneven filling of the orbitals or slight distortion can give a site a gradient or an asymmetry that the structure's symmetry forbids. Where it makes a site's atoms differ, the largest is given. An NQR line leaves out the hyperfine field of that order, which would split it.", "Our tests had no ²H, and no ¹⁴N in a molecule. Where water or a CH₃, NH₃ or NH₄ group turns, a measured coupling is an average, and can be far smaller.", "The remaining notes are on the crystal's structure and ground state.", "r²SCAN binds monovalent Cu in oxides too weakly against divalent Cu and the metal, by about 0.1 eV for each Cu atom in our test against measurement. So it makes Cu₂O unstable against CuO and Cu, though the real one is stable.", "Without a U, the gap in r²SCAN+rVV10 of a compound with moments on an open d shell can be several times too narrow.", "r²SCAN+rVV10 can choose the wrong magnetic order, or give one to a crystal that really has none."], "caution": "Some of these results are doubtful; see the notes after them.", "structure": {"cell": {"a": 7.268, "b": 10.643, "c": 10.581, "alpha": 96.75, "beta": 103.03, "gamma": 109.28}, "sites": [["N", "2i", 0.0029, 0.1167, 0.451], ["N", "2i", 0.4658, 0.5395, 0.711], ["H", "2i", 0.0473, 0.0537, 0.6915], ["H", "2i", 0.0366, 0.3646, 0.2613], ["H", "2i", 0.0443, 0.956, 0.1054], ["H", "2i", 0.0665, 0.5019, 0.8752], ["H", "2i", 0.1963, 0.0762, 0.3465], ["H", "2i", 0.194, 0.867, 0.4385], ["H", "2i", 0.2392, 0.9954, 0.8202], ["H", "2i", 0.2506, 0.584, 0.5793], ["H", "2i", 0.2882, 0.0175, 0.5666], ["H", "2i", 0.3004, 0.6065, 0.9272], ["H", "2i", 0.3002, 0.492, 0.162], ["H", "2i", 0.3063, 0.1809, 0.1139], ["H", "2i", 0.3324, 0.7944, 0.8372], ["H", "2i", 0.5028, 0.2817, 0.5299], ["Cu", "2i", 0.2619, 0.4047, 0.7733], ["C", "2i", 0.0772, 0.0218, 0.3881], ["C", "2i", 0.0914, 0.2527, 0.4734], ["C", "2i", 0.0962, 0.7249, 0.1423], ["C", "2i", 0.1559, 0.9465, 0.4881], ["C", "2i", 0.1918, 0.3709, 0.2982], ["C", "2i", 0.2026, 0.9686, 0.1221], ["C", "2i", 0.2493, 0.3129, 0.4043], ["C", "2i", 0.2546, 0.855, 0.1373], ["C", "2i", 0.3382, 0.4431, 0.2428], ["C", "2i", 0.3487, 0.0941, 0.1292], ["C", "2i", 0.3961, 0.0055, 0.8341], ["C", "2i", 0.4105, 0.6, 0.6126], ["C", "2i", 0.4484, 0.8924, 0.8449], ["C", "2i", 0.4514, 0.325, 0.4474], ["C", "2i", 0.4569, 0.8666, 0.1543], ["C", "2i", 0.4722, 0.2514, 0.8443], ["O", "2i", 0.0419, 0.3317, 0.5419], ["O", "2i", 0.0551, 0.2637, 0.8223], ["O", "2i", 0.1237, 0.6162, 0.1152], ["O", "2i", 0.1875, 0.5534, 0.8458], ["O", "2i", 0.376, 0.2626, 0.7319], ["O", "2i", 0.4933, 0.326, 0.9507]], "relaxed_in": "r²SCAN+rVV10", "starting_structure": "a measured one from the Crystallography Open Database"}, "values": {"sites": {"N1": {"Vzz_1e21_V_per_m2": -7.95, "asymmetry": 0.02, "isotope": "14N", "quadrupole_coupling_size_MHz": 3.93, "highest_NQR_line_MHz": 2.96}, "N2": {"Vzz_1e21_V_per_m2": -5.81, "asymmetry": 0.13, "isotope": "14N", "quadrupole_coupling_size_MHz": 2.87, "highest_NQR_line_MHz": 2.25}, "H1": {"Vzz_1e21_V_per_m2": 2.63, "asymmetry": 0.04, "isotope": "2H", "quadrupole_coupling_size_MHz": 0.182, "highest_NQR_line_MHz": 0.138}, "H2": {"Vzz_1e21_V_per_m2": 2.74, "asymmetry": 0.07, "isotope": "2H", "quadrupole_coupling_size_MHz": 0.189, "highest_NQR_line_MHz": 0.145}, "H3": {"Vzz_1e21_V_per_m2": 2.88, "asymmetry": 0.04, "isotope": "2H", "quadrupole_coupling_size_MHz": 0.199, "highest_NQR_line_MHz": 0.151}, "H4": {"Vzz_1e21_V_per_m2": 2.4, "asymmetry": 0.05, "isotope": "2H", "quadrupole_coupling_size_MHz": 0.166, "highest_NQR_line_MHz": 0.127}, "H5": {"Vzz_1e21_V_per_m2": 2.73, "asymmetry": 0.06, "isotope": "2H", "quadrupole_coupling_size_MHz": 0.189, "highest_NQR_line_MHz": 0.145}, "H6": {"Vzz_1e21_V_per_m2": 2.73, "asymmetry": 0.04, "isotope": "2H", "quadrupole_coupling_size_MHz": 0.188, "highest_NQR_line_MHz": 0.143}, "H7": {"Vzz_1e21_V_per_m2": 2.93, "asymmetry": 0.07, "isotope": "2H", "quadrupole_coupling_size_MHz": 0.202, "highest_NQR_line_MHz": 0.155}, "H8": {"Vzz_1e21_V_per_m2": 2.73, "asymmetry": 0.07, "isotope": "2H", "quadrupole_coupling_size_MHz": 0.189, "highest_NQR_line_MHz": 0.145}, "H9": {"Vzz_1e21_V_per_m2": 2.63, "asymmetry": 0.07, "isotope": "2H", "quadrupole_coupling_size_MHz": 0.182, "highest_NQR_line_MHz": 0.139}, "H10": {"Vzz_1e21_V_per_m2": 2.78, "asymmetry": 0.07, "isotope": "2H", "quadrupole_coupling_size_MHz": 0.192, "highest_NQR_line_MHz": 0.147}, "H11": {"Vzz_1e21_V_per_m2": 2.71, "asymmetry": 0.09, "isotope": "2H", "quadrupole_coupling_size_MHz": 0.187, "highest_NQR_line_MHz": 0.145}, "H12": {"Vzz_1e21_V_per_m2": 2.86, "asymmetry": 0.06, "isotope": "2H", "quadrupole_coupling_size_MHz": 0.198, "highest_NQR_line_MHz": 0.151}, "H13": {"Vzz_1e21_V_per_m2": 2.84, "asymmetry": 0.06, "isotope": "2H", "quadrupole_coupling_size_MHz": 0.196, "highest_NQR_line_MHz": 0.15}, "H14": {"Vzz_1e21_V_per_m2": 2.82, "asymmetry": 0.06, "isotope": "2H", "quadrupole_coupling_size_MHz": 0.195, "highest_NQR_line_MHz": 0.149}, "Cu": {"Vzz_1e21_V_per_m2": -10.6, "asymmetry": 0.13, "Vzz_axis": "at 88° to its shortest bond (to O)", "isotope": "63Cu", "quadrupole_coupling_size_MHz": 56.4, "highest_NQR_line_MHz": 28.3}, "C1": {"Vzz_1e21_V_per_m2": 3.19, "asymmetry": 0.4}, "C2": {"Vzz_1e21_V_per_m2": 3.03, "asymmetry": 0.41}, "C3": {"Vzz_1e21_V_per_m2": 3.58, "asymmetry": 0.4}, "C4": {"Vzz_1e21_V_per_m2": 3.07, "asymmetry": 0.48}, "C5": {"Vzz_1e21_V_per_m2": 2.97, "asymmetry": 0.19}, "C6": {"Vzz_1e21_V_per_m2": 3.11, "asymmetry": 0.16}, "C7": {"Vzz_1e21_V_per_m2": 3.31, "asymmetry": 0.36}, "C8": {"Vzz_1e21_V_per_m2": 2.14, "asymmetry": 0.41}, "C9": {"Vzz_1e21_V_per_m2": 3.39, "asymmetry": 0.88}, "C10": {"Vzz_1e21_V_per_m2": 3.0, "asymmetry": 0.07}, "C11": {"Vzz_1e21_V_per_m2": 2.59, "asymmetry": 0.21}, "C12": {"Vzz_1e21_V_per_m2": 3.22, "asymmetry": 0.87}, "C13": {"Vzz_1e21_V_per_m2": 3.33, "asymmetry": 0.04}, "C14": {"Vzz_1e21_V_per_m2": 2.7, "asymmetry": 0.15}, "C15": {"Vzz_1e21_V_per_m2": 2.63, "asymmetry": 0.35}, "C16": {"Vzz_1e21_V_per_m2": 3.71, "asymmetry": 0.3}, "O1": {"Vzz_1e21_V_per_m2": -14.7, "asymmetry": 0.36, "isotope": "17O", "quadrupole_coupling_size_MHz": 9.07, "highest_NQR_line_MHz": 2.66}, "O2": {"Vzz_1e21_V_per_m2": 10.6, "asymmetry": 0.85, "isotope": "17O", "quadrupole_coupling_size_MHz": 6.57, "highest_NQR_line_MHz": 1.78}, "O3": {"Vzz_1e21_V_per_m2": -12.4, "asymmetry": 0.51, "isotope": "17O", "quadrupole_coupling_size_MHz": 7.65, "highest_NQR_line_MHz": 2.19}, "O4": {"Vzz_1e21_V_per_m2": -8.69, "asymmetry": 0.9, "isotope": "17O", "quadrupole_coupling_size_MHz": 5.38, "highest_NQR_line_MHz": 1.44}, "O5": {"Vzz_1e21_V_per_m2": 9.41, "asymmetry": 0.73, "isotope": "17O", "quadrupole_coupling_size_MHz": 5.82, "highest_NQR_line_MHz": 1.61}, "O6": {"Vzz_1e21_V_per_m2": -12.1, "asymmetry": 0.55, "isotope": "17O", "quadrupole_coupling_size_MHz": 7.49, "highest_NQR_line_MHz": 2.13}}}, "ground_state": {"method": "r²SCAN+rVV10", "program": "dft", "energy_above_hull_meV_per_atom": 212, "magnetic_order": "ferromagnetic", "kind_of_order_is_decided_in_this_method": false}, "notes_on_the_results": {"notes": ["By Löwdin's projections, Cu's d orbitals hold 9.30 electrons, and dxy + dx²−y² − (dxz + dyz)/2 − dz² is −0.60, with z along the axis of Vzz. These counts move charge from anions to cations, so they compare only between sites with like neighbours, and to about 0.03 electron. A positive imbalance makes Vzz more positive, but uneven p orbitals, which aren't counted, often outweigh it.", "Where the asymmetry is near 1, Vzz's sign and axis say little.", "The remaining notes are on the crystal's structure and ground state.", "The magnetic order is undecided, since the lowest states are too close to rank with confidence."]}, "run_times": {"this_property": ["r²SCAN+rVV10 single point with electric field gradients (78 atoms, 60 k-points, spin-polarised): 2.8 min on 16 vCPUs (AMD EPYC).", "r²SCAN+rVV10 single point (78 atoms, 60 k-points, spin-polarised): 3.6 min on 16 vCPUs (AMD EPYC).", "Together these used 1.7 vCPU-hours."]}}